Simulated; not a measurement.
{"formula": "Cs4NpBr7", "space_group": "C2/m", "property": "electric field gradients and quadrupole couplings", "method": {"name": "r²SCAN+U (U = 1 eV on Np)", "program": "dft", "known_error": "In our tests on 74 crystals, none a known magnet or with a U, 83 quadrupole couplings lay typically 10% from the measured ones, but small ones can be far off, and in four salts with nearly degenerate d orbitals Fe's Mössbauer splittings were mostly 1.6 to 3 times too large."}, "notes": ["The gradients are for atoms at rest. Vzz is the tensor's principal value of largest size. A coupling is the size of eQVzz/h, for the isotope's tabulated quadrupole moment Q (Stone, IAEA, INDC(NDS)-0833, 2021). A site's number counts its element's sites in the structure's order.", "Spin–orbit coupling is left out, which can move the gradients at and beside Np. In our tests it moved some heavy elements' by next to nothing, and Bi's in Bi₂Se₃ by over half.", "The gradients are those of the magnetic state, whose order, uneven filling of the orbitals or slight distortion can give a site a gradient or an asymmetry that the structure's symmetry forbids. Where it makes a site's atoms differ, the largest is given. An NQR line leaves out the hyperfine field of that order, which would split it.", "The remaining notes are on the crystal's structure and ground state.", "The ground state's moments on neptunium are the spins alone, without the orbital moments that spin–orbit coupling brings. The real moments on neptunium, and their order, may be quite different, or they may vanish.", "With spin–orbit coupling a gap in r²SCAN+U is usually too narrow, so it needn't be nearer the real one than the gap without.", "r²SCAN+U can choose the wrong magnetic order, or give one to a crystal that really has none."], "caution": "Some of these results are doubtful; see the notes after them.", "values": {"sites": {"Cs1": {"Vzz_1e21_V_per_m2": -5.81, "asymmetry": 0.83, "isotope": "133Cs", "quadrupole_coupling_size_MHz": 0.482, "highest_NQR_line_MHz": 0.096}, "Cs2": {"Vzz_1e21_V_per_m2": 5.52, "asymmetry": 0.33, "isotope": "133Cs", "quadrupole_coupling_size_MHz": 0.458, "highest_NQR_line_MHz": 0.097}, "Np": {"Vzz_1e21_V_per_m2": null}, "Br1": {"Vzz_1e21_V_per_m2": 12.4, "asymmetry": 0.14, "Vzz_axis": "along b (towards a neighbouring Np)", "isotope": "79Br", "quadrupole_coupling_size_MHz": 92.7, "highest_NQR_line_MHz": 46.5}, "Br2": {"Vzz_1e21_V_per_m2": 5.13, "asymmetry": 0.69, "Vzz_axis": "towards a neighbouring Np", "isotope": "79Br", "quadrupole_coupling_size_MHz": 38.3, "highest_NQR_line_MHz": 20.6}, "Br3": {"Vzz_1e21_V_per_m2": 6.01, "asymmetry": 0.61, "Vzz_axis": "towards a neighbouring Np", "isotope": "79Br", "quadrupole_coupling_size_MHz": 44.8, "highest_NQR_line_MHz": 23.8}, "Br4": {"Vzz_1e21_V_per_m2": 1.61, "asymmetry": 0.67, "Vzz_axis": "towards a neighbouring Cs", "isotope": "79Br", "quadrupole_coupling_size_MHz": 12.0, "highest_NQR_line_MHz": 6.43}}}, "structure": {"cell": {"a": 18.189, "b": 5.923, "c": 12.339, "beta": 124.29}, "sites": [["Cs", "4i", 0.2685, 0, 0.6564], ["Cs", "4i", 0.4245, 0, 0.2363], ["Np", "2a", 0, 0, 0], ["Br", "2b", 0, 0.5, 0], ["Br", "4i", 0.0766, 0, 0.2757], ["Br", "4i", 0.17, 0, 0.034], ["Br", "4i", 0.3612, 0, 0.459]], "relaxed_in": "r²SCAN+U (U = 1 eV on Np)", "starting_structure": "a calculated one from the Alexandria database"}, "ground_state": {"method": "r²SCAN+U", "program": "dft", "energy_above_hull_meV_per_atom": 51, "magnetic_order": "ferromagnetic", "kind_of_order_is_decided_in_this_method": false}, "notes_on_the_results": {"notes": ["In 10²¹ V/m², Vzz comes out as +30.0 (asymmetry 0.57) at Np. That isn't given as a value, since the f shell may be partly filled, and this calculation can't be relied on for which of its orbitals are filled.", "By Löwdin's projections, Br1's p orbital along the axis of Vzz holds 1.70 electrons, and the two across it 1.83 each on average; Br2's p orbital along the axis of Vzz holds 1.74 electrons, and the two across it 1.82 each on average; Br3's p orbital along the axis of Vzz holds 1.75 electrons, and the two across it 1.84 each on average. These counts move charge from anions to cations, so they compare only between sites with like neighbours, and to about 0.03 electron. In our tests an imbalance of under 0.2 electron followed the gradient poorly.", "Where the asymmetry is near 1, Vzz's sign and axis say little.", "The remaining notes are on the crystal's structure and ground state.", "The magnetic order is undecided, since the lowest states are too close to rank with confidence.", "The electrons with a U may settle in several states, and this is the lowest that a search found in this cell."]}, "run_times": {"this_property": ["r²SCAN+U single point with electric field gradients (12 atoms, 80 k-points, spin-polarised): 35 s on 16 vCPUs (Intel Xeon).", "r²SCAN+U single point (12 atoms, 80 k-points, spin-polarised): 57 s on 16 vCPUs (Intel Xeon).", "Together these used 25 vCPU-minutes."]}}